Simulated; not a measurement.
{"formula": "Rb2Li2SiO4", "space_group": "P-1", "property": "point defect", "of": {"defect": "Li on Rb's site", "site": ["Rb", "2i", 0.2911, 0.7256, 0.0205]}, "method": {"name": "r²SCAN supercell at one k-point, searched from several starting structures in PBEsol, relaxed in VASP, given its energies by single points in our DFT code, corrected for its size, and set against HSE06's band edges", "program": "VASP 6.6.1 for the supercells' structures, with our DFT code for their energies, our DFT code for the band edges and the permittivity, and pydefect 0.10.1 for the correction", "known_error": "This sort of defect wasn't checked systematically, but donors' levels deeper than 0.1 eV were 0.4 eV from measured ones on average, and anion vacancies' 0.6 eV, and localised holes were up to 0.8 eV too deep; formation energies were 0.5 eV off for Schottky and Frenkel pairs, nearly all in halides, and a like calculation of neutral oxygen vacancies was 0.8 eV off. All those tests but the oxygen vacancies' had VASP's energies for the supercells, and not our DFT code's. The cells weren't relaxed again in our DFT code, which would usually change the energies only slightly. A capture's relaxation and emission peak are more sensitive to that."}, "notes": ["The remaining notes are on the crystal's structure and ground state.", "The gap in r²SCAN is typically 20 to 30% too narrow, by our tests."], "caution": "Some of these results are doubtful; see the notes after them.", "values": {"host_band_gap_eV": 5.73, "stable_charges": [1, 0, -1], "transition_levels": [{"charges": "+1/0", "above_valence_band_eV": 1.11, "below_conduction_band_eV": 4.61, "kind": "hole localised at the defect"}, {"charges": "0/-1", "above_valence_band_eV": 5.62, "below_conduction_band_eV": 0.11}], "formation_energy_with_fermi_level_at_valence_band_top_eV": {"+1": -0.28, "0": 0.83, "-1": 6.45}, "formation_energy_with_fermi_level_in_mid_gap_eV": 0.83, "growth_for_these_energies": {"favours_the_defect": "most", "chemical_potentials_from_elements_at_0_K_eV": {"Li": -0.73, "Rb": 0.0}, "in_equilibrium_with": ["solid RbLi₇Si₂O₈ from the Materials Project"]}, "opposite_growth": {"chemical_potentials_from_elements_at_0_K_eV": {"Li": -2.42, "Rb": -1.42}, "in_equilibrium_with": ["solid Rb₃LiSiO₄ (structure by analogy)"], "adds_to_formation_energy_eV": 0.27}, "unpaired_electrons": {"+1": 1, "0": 0, "-1": 1}, "capture_of_a_carrier": {"charge_before": 1, "captures": "electron", "zero_phonon_line_eV": 4.61, "relaxation_energy_eV": 1.33, "mean_phonon_energy_meV": 68, "huang_rhys_factor": null, "classical_barrier_to_nonradiative_capture_eV": 2.03, "emission_peak_if_radiative_eV": 3.29, "emission_width_at_300_K_eV": 0.76}}, "structure": {"cell": {"a": 5.458, "b": 5.634, "c": 8.672, "alpha": 83.65, "beta": 74.92, "gamma": 85.94}, "sites": [["Rb", "2i", 0.025, 0.1521, 0.2651], ["Rb", "2i", 0.2911, 0.7256, 0.0205], ["Li", "2i", 0.1971, 0.593, 0.4197], ["Li", "2i", 0.4287, 0.1857, 0.4387], ["Si", "2i", 0.3535, 0.3137, 0.72], ["O", "2i", 0.1398, 0.3581, 0.6128], ["O", "2i", 0.2298, 0.2057, 0.9023], ["O", "2i", 0.4196, 0.8663, 0.3807], ["O", "2i", 0.4994, 0.5598, 0.7191]], "relaxed_in": "r²SCAN", "starting_structure": "a calculated one from the Materials Project"}, "ground_state": {"method": "r²SCAN", "program": "our DFT code", "energy_above_hull_meV_per_atom": 0, "magnetic_order": "none"}, "notes_on_the_results": {"notes": ["Charges from +2 to −2 were calculated, in a supercell of 72 atoms whose images lie 10.3 Å apart. There, at one mean-value k-point, away from Γ, VASP relaxed 18 defect structures with PBEsol, and then, with r²SCAN, the best at each charge that the defect held. A relaxation stops, often at its first step in the second functional, once it is predicted to gain under 4 meV more in the first or 8 meV in the second, and that gain is counted. One that runs out of steps may have up to 50 meV left. The size correction (after Kumagai and Oba) uses a static permittivity of 7.0 to 9.9 by axis. Of two sites it is on the one that is lowest at a charge of 0, by 0.44 eV in PBEsol. Its other charges were started only there, and on another site its levels may differ.", "Aligned by the mean electrostatic potential, HSE06's valence-band top lies 0.81 eV below r²SCAN's, and its conduction-band bottom 0.14 eV above r²SCAN's, whose gap is 4.78 eV with the supercell's settings. Unless it is said below, a deep level stays put while those edges move, so its depth changes by that edge's shift.", "The formation energies and levels are from single points in our DFT code with r²SCAN, at the same k-point, on the structures that VASP relaxed: the perfect cell's and the defect's at charges of +2, 0, −1 and −2, and also as the trapped hole distorts it. The elements' energies are our DFT code's too, as the chemical potentials are. The structures, the spins, the orbitals that decide which states count and the relaxation that follows a capture are VASP's. So are r²SCAN's own gap and band edges above, and the energy by which the perfect crystal traps a carrier, which therefore compares only roughly with the energies here.", "At the level (+1/0) the hole is localised on a pair of O that were 2.71 Å apart. Its energy is taken from the orbital that it empties, in the distorted cell with that orbital filled, since r²SCAN would spread it out, and moves with the valence-band top from r²SCAN to HSE06.", "At a charge of 0, it has 3 O at 1.89 to 2.85 Å and 1 Rb at 2.86 Å, where Rb had 6 O at 2.76 to 3.27 Å, 2 Rb at 3.28 to 3.36 Å and 1 Si at 3.31 Å (of which 1 Rb is now 3.77 Å away, 1 Si is now 4.06 Å away and 3 O are now 3.53 to 3.99 Å away), and lies 0.9 Å off the site. At a charge of −1, with one unpaired electron and 52% of the atoms' spin on one Li and three Rb, it has 2 O at 1.91 Å and 1 Rb at 2.91 Å, where Rb had 6 O at 2.76 to 3.27 Å, 2 Rb at 3.28 to 3.36 Å and 1 Si at 3.31 Å (of which 1 Rb is now 3.77 Å away, 1 Si is now 4.19 Å away and 4 O are now 3.38 to 4.17 Å away), and lies 1.0 Å off the site. At a charge of +1 the defect has the localised hole. It is shared by two O, which close from 2.71 to 2.41 Å and hold 60% and 29% of its orbital.", "At a charge of +1 the defect can capture an electron from the conduction-band bottom, which frees 4.61 eV. The atoms then move, by 9.7 amu^½ Å in mass-weighted distance, and give 1.33 eV to phonons, so the emission peaks at 3.29 eV. Of that relaxation, 0.51 eV is the correction for the cell's size, mostly for the ions' polarisation beyond it. The motion and its forces are only those within the cell. By the forces that set off that motion, the phonons' mean energy is 68 meV, and so the Huang–Rhys factor is 20. That makes the band 0.71 eV wide at half its height in the cold, and 0.76 eV at 300 K. The two states' parabolas cross 2.0 eV up, which is the classical barrier to capture without light. Any error in HSE06's gap passes into these energies. Stiff modes rule the phonons' mean energy, and far softer ones the atoms' motion, so that Huang–Rhys factor can't be trusted. In our tests in GaN, this method's emission peaks were 0.15 to 0.9 eV too low.", "By this method a hole also traps itself in the perfect crystal, by 0.89 eV, so no more than the rest of its depth binds it to the defect.", "O₂ is taken as no richer than at 1000 K and 1 bar, and all else is at 0 K. With the Fermi level near enough to the valence-band top its energy may be below zero, and if so it would form until it had pushed the Fermi level back.", "The level (0/−1) lies inside r²SCAN's own conduction band, and would leave the gap if it moved with that edge to HSE06's. The level (0/−1) lies so near the conduction-band bottom that the charge −1 may not be stable. An electron that might trap itself beside it wasn't sought. Only the nearest neighbours are listed, so longer bonds may be left out. HSE06 often makes so wide a gap too narrow, by a few tenths of an eV or, in the widest, by over 2 eV, so levels may lie further from one edge or both than is given, and one just inside the true gap may be missed. The edges' error also passes into the formation energies of charged states, and of those with a shallow or localised carrier.", "At one or more charges, the potentials at the distant atoms, on which the correction for the supercell's size is aligned, disagree among themselves. So that correction is unusually uncertain there, and the values that it's likeliest to spoil aren't given."]}, "run_times": {"this_property": ["Our DFT code, r²SCAN single point (18 atoms, 36 k-points): 9 s on 4 vCPUs (Intel Xeon).", "Our DFT code, HSE06 single point with band energies (18 atoms, 24 k-points, bands at 1 k-point): 49 s on 16 vCPUs (AMD EPYC).", "Our DFT code, r²SCAN single point with band energies (18 atoms, 84 k-points, bands at 4 k-points): 8 s on 16 vCPUs (Intel Xeon).", "Our DFT code, r²SCAN DFPT Γ-point phonons, permittivity and Born charges with their ground state (18 atoms, 36 k-points, further k-points of its own for the field's response): 1.7 min on 4 vCPUs (Intel Xeon 6975P-C).", "pydefect, finite-size charge corrections, 26 runs: 2 to 5 s each on 4 vCPUs, summing to 78 s.", "Our DFT code, r²SCAN single point, 6 runs (72 atoms, 1 k-point): from 33 s to 70 s (spin-polarised, charged cell) on 4 vCPUs (Intel Xeon), summing to 4.8 min.", "Our DFT code, r²SCAN single point with band energies (18 atoms, 84 k-points, bands at 14 k-points): 49 s on 4 vCPUs (Intel Xeon).", "Its runs, timed or not, include those on the perfect crystal, and any on an element, but not those behind its hull of competing phases."]}}